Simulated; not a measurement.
{"formula": "TbAu3Al7", "space_group": "R-3c", "property": "orbital make-up of the electronic states", "method": {"name": "r²SCAN, with Löwdin's projections of the states", "program": "our DFT code", "known_error": "In our tests on 61 crystals, our DFT code and VASP agreed within 0.05 eV on a centre and 1 point on a share nine times in ten, but another choice of orbitals often changes a share by 10 to 60% of itself, and typically moves a centre by 0.1 eV, or by 0.3 for an early metal's d and 0.7 for a metal's p."}, "notes": ["Our DFT code projects the states on free atoms' orbitals, made orthogonal by Löwdin's method, and our own script averages over energy, so counts and shares are approximate.", "A shell's centre is the mean energy of the middle 80% of its filled states, over all its element's atoms, and its marks are the means around their 10% and 90% points. Its count includes its share of the bonds, so a formally empty shell has one too.", "Energies are from the Fermi level, and states are counted down to −12 eV, or −17 for Tb 5d and Al 3p. A shell may have gaps between its marks, so its centre is a mean and needn't be a level. Weight in a distant band can pull a mark far out, and the centre too.", "Densities of states are of both spins, and are converged to about 5%, except beside narrow peaks and in dips. Those at the Fermi level are averaged over about 0.1 eV, so beside a steep edge they take in its tail.", "The rest of the states lies in shells that aren't named, such as most elements' outer s, or in no orbital, as between the atoms. Most metals' empty p shells aren't projected on, so their neighbours' counts and shares take in part of that weight.", "The d shell of Tb is wide enough to take in part of the neighbours' states, so its weight in the filled states and at the Fermi level can be too high.", "These states are calculated without spin–orbit coupling, which would split Au 5d.", "The remaining notes are on the crystal's structure and ground state.", "Tb is calculated as trivalent, with its 4f electrons held in the core, so their moment and levels are left out. Its PAW file is pslibrary's, regenerated with an added f projector that was set by agreement with VASP.", "The ground state's values with spin–orbit coupling are our DFT code's without it, plus the changes that VASP finds in r²SCAN, since our DFT code can't add it with our PAW files that hold 4f electrons in the core."], "structure": {"cell": {"a": 8.056, "c": 20.961}, "sites": [["Tb", "6b", 0, 0, 0], ["Au", "18e", 0.3248, 0, 0.25], ["Al", "6a", 0, 0, 0.25], ["Al", "36f", 0.0101, 0.205, 0.1371]], "relaxed_in": "r²SCAN", "starting_structure": "a measured one from the Crystallography Open Database"}, "values": {"filled_shells": {"Tb 5d": {"electrons_per_atom": 2.3, "centre_eV": -2.53, "lower_mark_eV": -6.9, "upper_mark_eV": -0.5}, "Au 5d": {"electrons_per_atom": 9.5, "centre_eV": -6.15, "lower_mark_eV": -7.1, "upper_mark_eV": -4.8}, "Al 3p": {"electrons_per_atom": 2.3, "centre_eV": -3.84, "lower_mark_eV": -8.3, "upper_mark_eV": -0.8}}, "states_at_the_fermi_level_per_eV_per_atom": 0.18, "mean_states_per_eV_per_atom_in_ranges_from_the_fermi_level": {"−1.5 to 0 eV": 0.39, "−0.3 to 0 eV": 0.22, "0 to 0.3 eV": 0.15, "0 to 1.5 eV": 0.23}, "shares_at_the_fermi_level_percent": {"Al 3p": 55, "Tb 5d": 14, "Au 5d": 5, "the rest": 25}, "states_at_the_fermi_level_per_eV_per_atom_of_its_element": {"Tb 5d": 0.28, "Au 5d": 0.035, "Al 3p": 0.15}}, "ground_state": {"method": "r²SCAN", "program": "our DFT code", "energy_above_hull_meV_per_atom": 0, "magnetic_order_without_4f_moments": "none"}, "notes_on_the_results": {"notes": ["Within 1.5 eV of the Fermi level the density of states, per eV and atom and averaged over about 0.1 eV, is highest (0.53) at −0.70 eV. It stays above half of that from −2.73 to −0.28 eV, which reaches beyond those 1.5 eV. Within 1.5 eV of the Fermi level it is lowest (0.061) at +0.65 eV."]}, "run_times": {"this_property": ["Our DFT code, r²SCAN single point with density of states (22 atoms, 6×6×6 k-mesh, 10×10×10 k-mesh for the density of states): 46 s on 16 vCPUs (AMD EPYC)."]}}